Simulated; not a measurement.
{"formula": "Ni2FeSbO6", "space_group": "R3", "property": "magnetic ordering temperature, exchange couplings and magnons", "method": {"name": "r²SCAN linear response, with a classical Monte Carlo", "program": "The DFT code and UppASD 6.0.2"}, "notes": ["The spins are turned slightly, with all the electrons free to relax, and the energy is mapped on E = −Σ J e·e over pairs of unit vectors, so a positive J favours parallel spins.", "The magnons are from linear spin-wave theory without anisotropy.", "The response leaves out the U with which the crystal was relaxed.", "The Curie–Weiss temperature is much rougher than an ordering temperature, and can have the wrong sign where couplings compete.", "A coupling's neighbours are the number of such pairs that an atom of its first site has, on average.", "An element's sites are numbered as they come in the structure.", "The values leave out spin–orbit coupling.", "The remaining notes are on the crystal's structure and ground state.", "In our tests on oxides, the gap in r²SCAN with a U missed measured ones by 0.5 eV on average, and was about as often too wide as too narrow.", "r²SCAN+U can choose the wrong magnetic order, or give one to a crystal that really has none."], "structure": {"cell": {"a": 5.121, "c": 13.84}, "sites": [["Ni", "3a", 0, 0, 0], ["Ni", "3a", 0, 0, 0.4944], ["Fe", "3a", 0, 0, 0.2048], ["Sb", "3a", 0, 0, 0.6981], ["O", "9b", 0.0356, 0.3519, 0.7664], ["O", "9b", 0.0374, 0.6773, 0.2686]], "relaxed_in": "r²SCAN+U (U = 2.4 eV on Ni and 2.5 eV on Fe)", "starting_structure": "a calculated one from the Alexandria database"}, "values": {"neel_temperature_K": 125, "mean_field_temperature_K": 194, "curie_weiss_temperature_K": -135, "model_keeps_the_order": true, "magnon_bandwidth_meV": 52, "fastest_magnon_speed_km_per_s": 3.8, "slowest_magnon_speed_km_per_s": 2.4, "mean_spins_with_what_they_induce_μB": {"Ni1": 1.91, "Ni2": 1.99, "Fe": 4.87}, "chief_couplings": [{"pair": "Ni1–Fe", "distance_Å": 2.83, "neighbours": 1, "spins": "parallel", "J_meV": 4.5}, {"pair": "Ni1–Fe", "distance_Å": 3.45, "neighbours": 3, "spins": "opposed", "J_meV": -13.0}, {"pair": "Ni2–Fe", "distance_Å": 3.02, "neighbours": 3, "spins": "parallel", "J_meV": 3.8}, {"pair": "Ni2–Fe", "distance_Å": 4.01, "neighbours": 1, "spins": "opposed", "J_meV": 0.1}, {"pair": "Ni2–Fe", "distance_Å": 6.5, "neighbours": 3, "spins": "opposed", "J_meV": -1.1}, {"pair": "Ni2–Fe", "distance_Å": 6.5, "neighbours": 3, "spins": "opposed", "J_meV": -0.1}, {"pair": "Ni1–Ni2", "distance_Å": 3.7, "neighbours": 3, "spins": "parallel", "J_meV": -2.1}, {"pair": "Ni1–Ni2", "distance_Å": 3.8, "neighbours": 3, "spins": "opposed", "J_meV": -3.2}, {"pair": "Fe–Fe", "distance_Å": 5.48, "neighbours": 6, "spins": "opposed", "J_meV": -1.5}]}, "ground_state": {"method": "r²SCAN+U", "program": "dft", "energy_above_hull_meV_per_atom": 21, "magnetic_order": "antiferromagnetic"}, "notes_on_the_results": {"notes": ["In this calculation it is an insulator. The moments on O1 (0.17 μB) and O2 (0.15 μB) count as induced, and not as spins. Induced moments are by Hirshfeld's partitioning.", "All of one atom's couplings add up to: Ni1 +49.5, Ni2 +18.3, Fe +61.8 meV. In such a sum each counts as positive where it favours this order. The model fades them out between 7 and 14 Å, and each sum is of the faded ones, though the chief couplings are given whole. In the model, parallel spins lie 41 meV per spin above this order, with the structure held.", "In the model this order is stable against every small turn, so no spiral, canting or other order lies lower.", "The response is on a k-mesh of 108 points, with a smearing of 0.05 eV.", "With the same couplings, quantum spins that all had one S would have mean-field and Curie–Weiss temperatures (S + 1)/S times as large as these classical ones. But the model's moments differ in size, and if the real spins do too, no such factor holds.", "For Cr, Mn, Fe and Ni, r²SCAN's couplings are usually too strong (judging by Alaei et al., arXiv:2504.15764). Classical spins order too low, which partly hides that in the temperature."]}, "run_times": {"this_property": ["r²SCAN single point (20 atoms, 81 k-points, spin-polarised, light settings): 26 s on 4 vCPUs (AMD EPYC).", "r²SCAN single point with exchange couplings (20 atoms, 108 k-points, spin-polarised): 5.5 min on 16 vCPUs (Intel Xeon).", "UppASD, classical Heisenberg Monte Carlo temperature scan with the model's ground state and spin waves (6 spins and 990 couplings per cell, supercells of some thousands of spins): 3.3 min on 2 vCPUs (AMD EPYC).", "Together these used 96 vCPU-minutes."]}}